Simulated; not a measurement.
{"formula": "ThMn2Si2", "space_group": "I4/mmm", "property": "orbital make-up of the electronic states", "method": {"name": "r²SCAN, with Löwdin's projections of the states", "program": "our DFT code", "known_error": "In our tests on 61 crystals, our DFT code and VASP agreed within 0.05 eV on a centre and 1 point on a share nine times in ten, but another choice of orbitals often changes a share by 10 to 60% of itself, and typically moves a centre by 0.1 eV, or by 0.3 for an early metal's d and 0.7 for a metal's p."}, "notes": ["Our DFT code projects the states on free atoms' orbitals, made orthogonal by Löwdin's method, and our own script averages over energy, so counts and shares are approximate.", "A shell's centre is the mean energy of the middle 80% of its filled states, over all its element's atoms, and its marks are the means around their 10% and 90% points. Its count includes its share of the bonds, so a formally empty shell has one too.", "Energies are from the Fermi level, and states are counted down to −12 eV, or −17 for Th 6d and Si 3p. A shell may have gaps between its marks, so its centre is a mean and needn't be a level. Weight in a distant band can pull a mark far out, and the centre too.", "Densities of states are of both spins, and are converged to about 5%, except beside narrow peaks and in dips. Those at the Fermi level are averaged over about 0.1 eV, so beside a steep edge they take in its tail.", "The rest of the states lies in shells that aren't named, such as most elements' outer s, or in no orbital, as between the atoms. Most metals' empty p shells aren't projected on, so their neighbours' counts and shares take in part of that weight.", "The d shell of Th is wide enough to take in part of the neighbours' states, so its weight in the filled states and at the Fermi level can be too high.", "The f shell of Th is empty in the free atom, so its count is mixed in from other states, and its weight in the filled states and at the Fermi level depends much on the projection.", "These states are calculated without spin–orbit coupling, which would split Th 5f and Th 6d.", "The remaining notes are on the crystal's structure and ground state.", "r²SCAN can give a metal moments that are too large, or that the real one lacks, and can choose the wrong order.", "r²SCAN's large moments on Mn made several metals' volumes over 5% too large in our tests."], "caution": "The crystal's structure or ground state is in some doubt; see the notes after the results.", "values": {"filled_shells": {"Th 6d": {"electrons_per_atom": 3.1, "centre_eV": -2.82, "lower_mark_eV": -7.8, "upper_mark_eV": -0.4}, "Th 5f": {"electrons_per_atom": 0.5, "centre_eV": -1.85, "lower_mark_eV": -5.2, "upper_mark_eV": -0.3}, "Mn 3d": {"electrons_per_atom": 5.7, "centre_eV": -2.9, "lower_mark_eV": -4.3, "upper_mark_eV": -0.9}, "Si 3p": {"electrons_per_atom": 3.1, "centre_eV": -3.23, "lower_mark_eV": -5.9, "upper_mark_eV": -1.1}}, "states_at_the_fermi_level_per_eV_per_atom": 0.36, "mean_states_per_eV_per_atom_in_ranges_from_the_fermi_level": {"−1.5 to 0 eV": 0.57, "−0.3 to 0 eV": 0.49, "0 to 0.3 eV": 0.33, "0 to 1.5 eV": 0.78}, "shares_at_the_fermi_level_percent": {"Mn 3d": 49, "Th 6d": 24, "Si 3p": 11, "Th 5f": 8, "the rest": 9}, "states_at_the_fermi_level_per_eV_per_atom_of_its_element": {"Th 6d": 0.43, "Th 5f": 0.14, "Mn 3d": 0.44, "Si 3p": 0.096}}, "structure": {"cell": {"a": 4.065, "c": 10.685}, "sites": [["Th", "2a", 0, 0, 0], ["Mn", "4d", 0, 0.5, 0.25], ["Si", "4e", 0, 0, 0.3836]], "relaxed_in": "r²SCAN", "starting_structure": "a measured one from the Crystallography Open Database"}, "ground_state": {"method": "r²SCAN", "program": "our DFT code", "energy_above_hull_meV_per_atom": 0, "magnetic_order": "antiferromagnetic"}, "notes_on_the_results": {"notes": ["Within 1.5 eV of the Fermi level the density of states, per eV and atom and averaged over about 0.1 eV, is highest (1.38) at the upper end of that range. Within 1.5 eV of the Fermi level it is lowest (0.33) at +0.15 eV.", "The remaining notes are on the crystal's structure and ground state.", "Its volume ends 6% larger than in the measured structure from which it began, which is beyond the usual error."]}, "run_times": {"this_property": ["Our DFT code, r²SCAN single point with density of states (10 atoms, 324 k-points, 1,536-point k-mesh for the density of states, spin-polarised): 17 s on 16 vCPUs (AMD EPYC)."]}}